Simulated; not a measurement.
{"formula": "Eu5Sn2As6", "space_group": "Pbam", "property": "Mössbauer parameters", "of": {"nucleus": "119Sn"}, "method": {"name": "r²SCAN+rVV10", "program": "dft", "known_error": "In our tests its isomer shifts missed 27 measured ones by 0.12 mm/s on average, and its splittings were typically a quarter off, and too large for tin(II)."}, "notes": ["The parameters are for atoms at rest. Velocities are for the γ ray of 23.87 keV. The splitting has the sign of eQVzz, for the excited level's tabulated quadrupole moment Q of −132 mb (Stone, IAEA, INDC(NDS)-0833, 2021).", "The hyperfine field rests on the calculated magnetic order, leaves out its orbital and dipolar parts, and isn't given as a value. At Sb in Pd₂MnSb it was 15% too large (Phys. Rev. C 13, OSTI 7362589).", "The isomer shift is against CaSnO₃ or SnO₂, from the density at the nucleus by a straight line that is fitted to the measured shifts of 27 sites. How well it ranks similar crystals hasn't been tested.", "Spin–orbit coupling is left out, which can move the gradients at and beside Eu and Sn. In our tests it moved some heavy elements' by next to nothing, and Bi's in Bi₂Se₃ by over half.", "The gradients are those of the magnetic state, whose order, uneven filling of the orbitals or slight distortion can give a site a gradient or an asymmetry that the structure's symmetry forbids.", "The remaining notes are on the crystal's structure and ground state.", "r²SCAN can make the volume of a compound of divalent Eu 5% too small."], "caution": "The crystal's structure or ground state is in some doubt; see the notes after the results.", "structure": {"cell": {"a": 12.089, "b": 13.735, "c": 4.205}, "sites": [["Eu", "2a", 0, 0, 0], ["Eu", "4g", 0.1253, 0.2448, 0], ["Eu", "4g", 0.1305, 0.566, 0], ["Sn", "4h", 0.2094, 0.8927, 0.5], ["As", "4g", 0.125, 0.7982, 0], ["As", "4h", 0.0733, 0.3963, 0.5], ["As", "4h", 0.1689, 0.0824, 0.5]], "relaxed_in": "r²SCAN+rVV10", "starting_structure": "a measured one from the Crystallography Open Database"}, "values": {"sites": {"Sn": {"isomer_shift_mm_per_s": 1.79, "quadrupole_splitting_mm_per_s": 0.27, "Vzz_1e21_V_per_m2": -3.18, "asymmetry": 0.18, "Vzz_axis": "at 34° to its shortest bond (to As)", "contact_hyperfine_field_T": null}}}, "ground_state": {"method": "r²SCAN+rVV10", "program": "dft", "energy_above_hull_meV_per_atom": 0, "magnetic_order": "ferromagnetic"}, "notes_on_the_results": {"notes": ["At Sn the calculation gives a contact hyperfine field of +30.6 T, counted as positive along the crystal's net spin moment.", "By Löwdin's projections, Sn's valence shell holds 1.25 s and 2.31 p electrons, of which the p orbital along the axis of Vzz holds 0.79 electrons, and the two across it 0.76 each on average. These counts move charge from anions to cations, so they compare only between sites with like neighbours, and to about 0.03 electron. In our tests an imbalance of under 0.2 electron followed the gradient poorly. In a few test crystals an s electron was worth about +3.6 mm/s of shift, and a p electron −0.4.", "The remaining notes are on the crystal's structure and ground state.", "r²SCAN puts europium's filled 4f states too high, which often closes a gap, and then makes its magnetic order unreliable. In that functional the crystal's electrons nearly fill whole bands, so the real one may well be a semiconductor.", "Spin–orbit coupling takes the ground state's density of states at the Fermi level from 0.22 to 0.50 per eV per atom.", "r²SCAN+rVV10 can choose the wrong magnetic order in a metal."]}, "run_times": {"this_property": ["r²SCAN+rVV10 single point with electric field gradients, 2 runs (26 atoms, spin-polarised): 4.2 min (84 k-points) and 15 min (162 k-points) on 16 vCPUs (Intel Xeon).", "r²SCAN+rVV10 single point (26 atoms, 144 k-points, spin-polarised): 9.1 min on 16 vCPUs (Intel Xeon).", "Together these used 7.5 vCPU-hours."]}}